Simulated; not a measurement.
{"formula": "FeRuRhSi", "space_group": "F-43m", "property": "relaxed structure and formation energy", "method": {"name": "r²SCAN", "program": "dft", "known_error": "On magnetic metals in our tests, it missed measured formation enthalpies by 0.08 eV per atom and volumes by 2% on average. Its competing phases and elements may have used any of our builds. Put on one zero, their energies agreed within 0.13 meV per atom in nine of ten, but about one magnetic run in fifty ended in another state."}, "notes": ["A learned potential took the relaxation's first steps, and DFT finished it. No distortion of lower symmetry was looked for, except any that an order of spins or orbitals brings, so the crystal may be unstable against one.", "The hull is built from a list of measured and predicted phases of these elements, in the same method. Most of those were relaxed by a learned potential and then loosely by DFT, which in a few left the potential's cell as it was.", "In our tests the cohesive energies of 22 transition metals missed by 0.4 eV per atom on average, and a compound carries its elements' errors in proportion.", "The states at the Fermi level are averaged over about 0.1 eV.", "Our list of phases has no other structure of this formula, so none was compared.", "r²SCAN puts the magnetic metals Cr, Fe and Co too low in energy beside many of their compounds, so one that has been made can seem unstable, most of all where that element is among its competing phases. In our tests, the formation energies of CoSb, Co₂P, Zr₂Co, HfCo₂, FeGe, FeSi and Cr₃Si lay about 0.1 to 0.2 eV per atom above measured ones, but those of Pt's alloys with Cr or Fe (CrPt₃, FePt, FePt₃ and Fe₃Pt) lay about as far below.", "The calculation leaves out spin–orbit coupling, which is strong on Ru, and can change or remove the moments, and with them the order and any gap.", "r²SCAN can give a metal moments that are too large, or that the real one lacks, and can choose the wrong order."], "values": {"formation_energy_eV_per_atom": -0.518, "energy_above_hull_meV_per_atom": 15, "cohesive_energy_eV_per_atom": 5.79, "band_gap_eV": 0.0, "states_at_fermi_level_per_eV_per_atom": 0.53, "unenhanced_sommerfeld_coefficient_mJ_per_K2_per_mol_of_atoms": 1.24, "density_g_per_cm3": 9.34, "volume_Å3_per_atom": 12.79, "magnetic_order": "ferromagnetic", "kind_of_order_is_decided_in_this_method": true, "net_moment_μB_per_formula_unit": 4.61, "dimensions_of_bonding": 3, "is_polar": false, "nearest_neighbours_Å": {"Fe–Ru": 2.55, "Rh–Si": 2.55, "Ru–Si": 2.55}, "neighbours": {"Fe": "4 Ru at 2.55 Å, 4 Rh at 2.55 Å and 6 Si at 2.95 Å", "Ru": "4 Si at 2.55 Å, 4 Fe at 2.55 Å and 6 Rh at 2.95 Å", "Rh": "4 Si at 2.55 Å, 4 Fe at 2.55 Å and 6 Ru at 2.95 Å", "Si": "4 Ru at 2.55 Å, 4 Rh at 2.55 Å and 6 Fe at 2.95 Å"}, "lowest_mixture_of_other_formulas": [{"formula": "Ru2FeSi", "space_group": "Fm-3m", "share_of_atoms": 0.5, "formation_energy_eV_per_atom": -0.456, "structure_is_from": "the Materials Project"}, {"formula": "Rh3Si2", "space_group": "P-3m1", "share_of_atoms": 0.312, "formation_energy_eV_per_atom": -0.858, "structure_is_from": "the Materials Project"}, {"formula": "Fe5Rh3", "space_group": "Cmmm", "share_of_atoms": 0.125, "formation_energy_eV_per_atom": -0.212, "structure_is_from": "Alexandria"}, {"formula": "Fe3Rh", "space_group": "P4/mmm", "share_of_atoms": 0.062, "formation_energy_eV_per_atom": -0.165, "structure_is_from": "Alexandria"}], "energy_above_that_mixture_meV_per_atom": 15}, "structure": {"cell": {"a": 5.894}, "sites": [["Fe", "4a", 0, 0, 0], ["Ru", "4c", 0.25, 0.25, 0.25], ["Rh", "4d", 0.75, 0.75, 0.75], ["Si", "4b", 0.5, 0.5, 0.5]], "relaxed_in": "r²SCAN", "before_relaxation": {"source": "a calculated one from the Alexandria database", "space_group": "F-43m", "cell": {"a": 5.929}, "sites": [["Fe", "4a", 0, 0, 0], ["Ru", "4c", 0.25, 0.25, 0.25], ["Rh", "4d", 0.75, 0.75, 0.75], ["Si", "4b", 0.5, 0.5, 0.5]]}}, "notes_on_the_results": {"notes": ["The formation energy is relative to ferromagnetic bcc Fe, hcp Ru, fcc Rh and diamond Si."]}, "run_times": {"relaxation_and_ground_state": ["The learned potential PET-OMat, first guess at the structure, which DFT may not use (4 atoms): 11 s on 4 vCPUs (AMD EPYC).", "r²SCAN single point, 7 runs: from 6 s (4 atoms, 6×6×6 k-mesh, spin-polarised) to 33 s (8 atoms, 864 k-points, spin-polarised) on 4 vCPUs (AMD EPYC), summing to 92 s.", "r²SCAN single point, 3 runs (16 atoms, spin-polarised): from 9 s (256 k-points, light settings) to 27 s (432 k-points) on 16 vCPUs (AMD EPYC), summing to 48 s.", "r²SCAN relaxation (4 atoms, 9×9×9 k-mesh, spin-polarised, 4 steps): 11 s on 4 vCPUs (AMD EPYC).", "r²SCAN relaxation, 3 runs (spin-polarised): from 11 s (8 atoms, 392 k-points, 4 steps) to 19 s (16 atoms, 196 k-points, 5 steps) on 16 vCPUs (AMD EPYC), summing to 42 s.", "r²SCAN single point with band energies, 2 runs (4 atoms, 16×16×16 k-mesh, spin-polarised): 16 s (bands at 5 k-points) and 18 s (bands at 145 k-points) on 4 vCPUs (AMD EPYC).", "Together these used 34 vCPU-minutes."]}}